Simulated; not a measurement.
{"formula": "PdP2S6", "space_group": "C2", "property": "refractive index and optical absorption", "method": {"name": "r²SCAN+rVV10 by independent particles, moved to HSE06's gap, without excitons, local fields, phonons or spin–orbit coupling", "program": "dft", "known_error": "In our tests on 54 crystals with direct gaps over 1.2 eV, it missed the refractive index measured below the gap by 3% on average, while Abbe numbers were about a quarter too high, and absorption near the edge was often only half the measured."}, "notes": ["Local fields would lower the index and the absorption most for light polarised perpendicular to its layers. In our tests on four layered semiconductors, that index less the one within the layers was 0.2 to 0.6 too high, so a large birefringence may be half the real one, and a small one many times too small or of the wrong sign.", "The onsets share the error of HSE06's gap. In our tests on nine compounds of Pd, Pt or Ir without moments, none an oxide, fluoride or chloride, HSE06 missed the measured gap by 0.3 eV on average, either way.", "Coordinates of k are in the reciprocal axes of the conventional cell."], "caution": "The crystal's structure or ground state is in some doubt; see the notes after the results.", "structure": {"cell": {"a": 5.796, "b": 10.041, "c": 6.71, "beta": 106.09}, "sites": [["Pd", "2a", 0, 0, 0], ["P", "4c", 0.0541, 0.6668, 0.1678], ["S", "4c", 0.2357, 0.8402, 0.2465], ["S", "4c", 0.2389, 0.1591, 0.244], ["S", "4c", 0.2406, 0.0012, 0.7556]], "relaxed_in": "r²SCAN+rVV10", "starting_structure": "a calculated one from the Alexandria database"}, "values": {"refractive_index_at_long_wavelengths": 3.36, "electronic_permittivity": 11.3, "refractive_index_at_589_nm": 3.59, "refractive_index_at_589_nm_by_polarisation": {"along b": 3.43, "at 29° from c": 3.51, "at 46° from a": 3.83}, "birefringence_at_long_wavelengths": 0.641, "birefringence_at_589_nm": 0.4, "abbe_number": null, "onset_of_direct_absorption_at_1_per_μm_eV": 1.51, "onset_above_band_gap_eV": 0.23, "onset_of_direct_absorption_at_10_per_μm_eV": 1.68, "direct_absorption_at_589_nm_per_μm": 50, "efficiency_of_an_ideal_solar_cell_0.5_μm_thick_by_direct_absorption_percent": 25.5}, "ground_state": {"method": "r²SCAN+rVV10", "program": "dft", "energy_above_hull_meV_per_atom": 48, "magnetic_order": "none"}, "notes_on_the_results": {"notes": ["Every transition is moved up by 0.56 eV, which makes the least direct gap 1.51 eV, as in HSE06. The band gap in HSE06 is 1.28 eV, and without phonons nothing is absorbed between the two.", "The transition across r²SCAN+rVV10's least direct gap, at a point near k = (0.27, 1, 0.29), is weak: its Kane energy 2|p|²/m is 0.16 eV, as a mean over polarisations. The first transition at that point whose mean Kane energy is 1 eV or more lies 0.82 eV higher.", "Some polarisation reaches 1 per μm at 1.51 eV, and at 1.60 eV all of them do, a spread of 0.09 eV. The first polarisation lies along b and the last at 14° from c, 90° apart.", "Up to 9 eV, the mean ε₂, smoothed by 0.1 eV, has peaks of 17 at 1.9 eV and 7.7 at 6.0 eV.", "Light of 589 nm lies above the direct gap, so the index there is the real part of a complex one, which we haven't tested and which can change fast with the wavelength. The mean index doesn't rise from 656 nm to 486, where it is 4.23 and 3.00, so it has no Abbe number.", "Sunlight (AM1.5G) offers 36.3 mA/cm² above the band gap of 1.28 eV, of which a film 500 nm thick on a mirror, with no reflection at its front, absorbs 28.3 by direct transitions. With only the radiative loss of a perfect absorber with that gap, a film's efficiency would be 25.5%.", "The remaining notes are on the crystal's structure and ground state.", "At its size, the gap in r²SCAN+rVV10 is typically 20 to 40% too narrow, by our tests, and can be under half the real one."]}, "run_times": {"this_property": ["HSE06 single point with band energies (9 atoms, 100 k-points, bands at 10 k-points): 34 s on 16 vCPUs (AMD EPYC).", "r²SCAN+rVV10 single point with independent-particle optics (9 atoms, 180 k-points, 74 bands, k·p interpolation between the k-points): 50 s on 4 vCPUs (AMD EPYC).", "r²SCAN+rVV10 single point with independent-particle optics (9 atoms, 180 k-points, 1 k-point for the optics, 19 empty bands): 32 s on 4 vCPUs (AMD EPYC).", "Together these used 15 vCPU-minutes."]}}